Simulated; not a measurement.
{"formula": "Y4Ge2SeS", "space_group": "P2/m", "property": "Bader charges", "method": {"name": "r²SCAN, with Bader's analysis of the density", "program": "our DFT code", "known_error": "In our tests on over 100 crystals, our DFT code's and VASP's mean charges of an element differed by 0.01 e in the median, and by about 0.3 e at most, in perchlorates, where our DFT code's match a calculation with all the electrons."}, "notes": ["A Bader charge is not an oxidation state: in a salt it's usually smaller, and in an alloy it also counts how the atoms share the space.", "Our own script averages the atoms' charges, and gives any maximum of the density on a bond between two like atoms of a non-metal or metalloid to those atoms.", "Electrons between the atoms, as in an electride, count as an atom's unless the density has a maximum there."], "structure": {"cell": {"a": 7.099, "b": 4.093, "c": 7.119, "beta": 109.4}, "sites": [["Y", "2m", 0.257, 0, 0.7612], ["Y", "2n", 0.2507, 0.5, 0.2416], ["Ge", "1a", 0, 0, 0], ["Ge", "1e", 0.5, 0.5, 0], ["Se", "1f", 0, 0.5, 0.5], ["S", "1g", 0.5, 0, 0.5]], "relaxed_in": "r²SCAN", "starting_structure": "a calculated one from the Alexandria database"}, "values": {"mean_charges_e": {"Y": 1.77, "Ge": -2.04, "Se": -1.48, "S": -1.53}, "mean_basin_volumes_Å3": {"Y": 16.0, "Ge": 34.1, "Se": 32.7, "S": 30.3}}, "ground_state": {"method": "r²SCAN", "program": "our DFT code", "energy_above_hull_meV_per_atom": 32, "magnetic_order": "none"}, "run_times": {"this_property": ["Our DFT code, r²SCAN single point with Bader charges (8 atoms, 432 k-points): 14 s on 16 vCPUs (AMD EPYC)."]}}